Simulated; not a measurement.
{"formula": "TiP2S6", "space_group": "Fdd2", "property": "electric field gradients and quadrupole couplings", "method": {"name": "r²SCAN+rVV10", "program": "dft", "known_error": "In our tests on 74 crystals, 83 quadrupole couplings of various elements lay typically 10% from the measured ones, and within 25% four times in five, though small ones can be far off."}, "notes": ["The gradients are for atoms at rest. Vzz is the tensor's principal value of largest size. A coupling is the size of eQVzz/h, for the isotope's tabulated quadrupole moment Q (Stone, IAEA, INDC(NDS)-0833, 2021). A site's number counts its element's sites in the structure's order.", "The remaining notes are on the crystal's structure and ground state.", "The gap in r²SCAN+rVV10 is typically 20 to 30% too narrow, by our tests."], "caution": "The crystal's structure or ground state is in some doubt; see the notes after the results.", "structure": {"cell": {"a": 7.629, "b": 11.147, "c": 21.025}, "sites": [["Ti", "8a", 0, 0, 0], ["P", "16b", 0.112, 0.0626, 0.1625], ["S", "16b", 0.013, 0.23, 0.1722], ["S", "16b", 0.0182, 0.2178, 0.9879], ["S", "16b", 0.0182, 0.2713, 0.329]], "relaxed_in": "r²SCAN+rVV10", "starting_structure": "a calculated one from the Materials Project"}, "values": {"sites": {"Ti": {"Vzz_1e21_V_per_m2": -1.76, "asymmetry": 0.22, "Vzz_axis": "at 52° to its shortest bond (to S)", "isotope": "49Ti", "quadrupole_coupling_size_MHz": 10.5, "highest_NQR_line_MHz": 2.24}, "P": {"Vzz_1e21_V_per_m2": -0.43, "asymmetry": 0.58}, "S1": {"Vzz_1e21_V_per_m2": 15.8, "asymmetry": 0.32, "isotope": "33S", "quadrupole_coupling_size_MHz": 26.6, "highest_NQR_line_MHz": 13.5}, "S2": {"Vzz_1e21_V_per_m2": 15.7, "asymmetry": 0.36, "isotope": "33S", "quadrupole_coupling_size_MHz": 26.3, "highest_NQR_line_MHz": 13.4}, "S3": {"Vzz_1e21_V_per_m2": 16.6, "asymmetry": 0.22, "isotope": "33S", "quadrupole_coupling_size_MHz": 27.8, "highest_NQR_line_MHz": 14.0}}}, "ground_state": {"method": "r²SCAN+rVV10", "program": "dft", "energy_above_hull_meV_per_atom": 0, "magnetic_order": "none"}, "notes_on_the_results": {"notes": ["The remaining notes are on the crystal's structure and ground state.", "The crystal's relaxation began in space group P1 with 18 atoms in the primitive cell, and ended within 0.03 Å of the higher symmetry of space group Fdd2.", "Learned potentials relaxed some other structures of this formula and put them higher, and DFT didn't calculate them, so one may still be lower."]}, "run_times": {"this_property": ["r²SCAN+rVV10 single point with electric field gradients (18 atoms, 100 k-points): 29 s on 16 vCPUs (AMD EPYC)."]}}